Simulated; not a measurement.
{"formula": "Hf", "space_group": "P6_3/mmc", "property": "the elastic constants, and the bulk, shear and Young's moduli", "method": {"name": "small strains, starting from the crystal as relaxed in AM05", "program": "VASP 6.6.1", "run_in": "AM05", "as_run": ["VASP strained the relaxed crystal, in AM05."], "in_general": "The cell is strained slightly along each independent direction, its atoms are relaxed, and the elastic constants are read from the stresses, in the ground state's own method and magnetic order. The moduli are Hill's means for a dense polycrystal at 0 K. They say how a perfect crystal gives at first, and nothing of when it yields or breaks. Our DFT code, VASP or ABINIT gives the forces and stresses, and our own scripts fit the constants to them. Outside our DFT code they also relax the atoms, and they correct VASP's stress for its cutoff."}, "notes": ["VASP strained the relaxed crystal, in AM05."], "structure": {"cell": {"a": 3.159, "c": 4.999}, "sites": [["Hf", "2c", "1/3", "2/3", 0.25]], "relaxed_in": "AM05", "starting_structure": "a measured one from the Crystallography Open Database"}, "values": {"bulk_modulus_in_GPa": 114, "shear_modulus_in_GPa": 58, "Young's_modulus_in_GPa": 148}, "notes_on_the_results": {"notes": ["Elastic constants in GPa (atoms relaxed under strains of about 2%, x along a and y in the plane of a and b): C₁₁ = 191, C₁₂ = 74.4, C₁₃ = 72.7, C₃₃ = 208, C₄₄ = 53.4.", "A polycrystal, by Hill's mean: bulk modulus 114 GPa, shear modulus 57.5 GPa, Young's modulus 148 GPa, Poisson's ratio 0.28."]}, "run_times": {"this_calculation": ["The learned potential PET-OMat, finite-difference Hessian to precondition DFT's relaxation, 4 runs (2 atoms): 1 to 9 s each on 4 vCPUs (AMD EPYC), summing to 19 s.", "VASP, AM05 relaxation in a fixed cell for the elastic constants, 4 runs (2 atoms, 11,492 k-points): from 40 s (1 step) to 11 min (3 steps) on 16 vCPUs, summing to 22 min.", "Together these used 6.0 vCPU-hours."]}}